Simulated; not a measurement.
{"formula": "Sr2NpSe4", "space_group": "Pbam", "property": "magnetic ground state among collinear orders", "method": {"name": "r²SCAN+rVV10", "program": "dft", "known_error": "On compounds of Ce, Yb and the actinides in our tests, it told rightly whether a magnet has a net moment or is an antiferromagnet in 29 of 41, and gave moments to 30 of 43 that have no magnetic order."}, "notes": ["The moments are spins alone, and a site's is that within a sphere whose radius is about 0.4 of its atom's shortest bond.", "A label such as Se1 counts that element's sites, in the structure's order.", "The values with spin–orbit coupling rest on a further run, with no atom moved and the spins started along c. All the others leave it out. A small change in an actinide's spin doesn't show that the coupling matters little.", "A partly filled 5f shell has several states in r²SCAN, and a calculation can end in one that is up to 0.1 eV per atom above the lowest, with another gap and another ranking of the magnetic orders.", "The moments on neptunium are the spins alone, without the orbital moment, which opposes the spin and is usually as large or larger. The real moments on neptunium, and their order, may be quite different, or they may vanish.", "r²SCAN puts the filled 5f levels of neptunium too high and the empty ones too low, so the real gap may be much wider than r²SCAN's."], "caution": "Some of these results are doubtful; see the notes after them.", "values": {"magnetic_order": "antiferromagnetic", "kind_of_order_is_decided_in_this_method": true, "net_moment_μB_per_formula_unit": 0.0, "site_moments_μB": {"Np": [3.06, -3.06], "Se1": [0.05, -0.05], "Se2": [0.05, -0.05]}, "with_spin_orbit": {"sizes_of_spin_moments_μB": {"Np": 2.89}}, "without_it_on_the_same_k_points": {"sizes_of_spin_moments_μB": {"Np": 3.06}}, "list_of_orders": [{"order": "the ground state's order (spins opposed in none of the Np–Np pairs at 4.36 Å and all at 7.32 Å)", "energy_meV_per_magnetic_atom": -2.7}, {"order": "spins opposed in none of the Np–Np pairs at 4.36 Å and half at 7.32 Å", "energy_meV_per_magnetic_atom": -1.8}, {"order": "parallel spins", "energy_meV_per_magnetic_atom": 0}, {"order": "spins opposed in all of the Np–Np pairs at 4.36 Å and half at 7.32 Å", "energy_meV_per_magnetic_atom": 2.7}]}, "structure": {"cell": {"a": 7.67, "b": 12.478, "c": 4.361}, "sites": [["Sr", "4g", 0.0882, 0.3168, 0], ["Np", "2b", 0, 0, 0.5], ["Se", "4g", 0.233, 0.0493, 0], ["Se", "4h", 0.1312, 0.7933, 0.5]], "relaxed_in": "r²SCAN+rVV10", "starting_structure": "a calculated one from the Alexandria database"}, "ground_state": {"method": "r²SCAN+rVV10", "program": "dft", "energy_above_hull_meV_per_atom": 20}, "notes_on_the_results": {"notes": ["By their coarse meshes of k-points, the list's energies can be several meV off.", "Spins are parallel out to 4.36 Å, and opposed in all of the Np–Np pairs at 7.32 Å and in none at 7.67 Å. The spins form alternating (010) layers, 6.2 Å apart.", "This is the lowest state found from six collinear starts. The list's distances and energies, per Np, are from rougher runs with fewer k-points, on the structure relaxed from parallel spins. With the full k-points, and relaxed only where that promised a gain, this state lies 2.6 meV per Np below parallel spins. Relaxing this order promised next to no gain, so its structure is the one to which the parallel start relaxed. The list leaves out further states, from +200 up."]}}